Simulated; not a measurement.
{"material": "ZrAl₃ on O-terminated diamond(001)", "family": "contacts to diamond", "design": {"semiconductor": "diamond", "face": "(001)", "contact": "ZrAl3", "termination": "O"}, "name": "ZrAl₃ on O-terminated diamond(001)", "semiconductor": "diamond", "semiconductor_face": "(001)", "contact": "ZrAl3", "contact_structure": "relaxed from COD 2100751", "contact_space_group": "I4/mmm", "spin": "none, so any magnetic order is left out", "terminating_element": "O", "segregated_element": null, "method": "Periodic cells of alternating semiconductor and contact, each with two interfaces and its own orientation of the contact, which takes the strain. The learned potential PET-MAD chose each cell's endings and arrangement. Our DFT code then relaxed all but the semiconductor's middle in r²SCAN (PAW, 480 eV). A barrier joins r²SCAN's Fermi level to the bulk's HSE06 band edges through the electrostatic potential in that middle, with spin–orbit coupling in the valence edge. It and the interface energy are means of the cell's two interfaces. The interface energy is against the bulk semiconductor and the strained contact, whose strain energy is the learned potential's, at the chemical potentials given, which are in the middle of any range that is left free, and against the pure element for any added atoms. That with no reservoir has each cell at the potentials that favour it least, of those that the two crystals allow. A relaxation has settled once its forces are under 0.12 eV/Å and the next step promises under 0.03 eV, or once they are under 0.35 eV/Å and two steps have gained under 0.03 eV.", "check_against_measurements": {"summary": "This method failed its comparison with measurements on such contacts. Against published hole barriers of 38 contacts on bare or terminated diamond, it was 0.62 eV off (root mean square), and 0.31 eV too high on average. The difference between two contacts or terminations was 0.66 eV off, which ties with the 0.67 eV of predicting none. Compounds and interface energies are unchecked. That comparison came before terminated faces were made to keep their order, and a rerun of most of those cases was no better. The calculated gap is 5.30 eV, against a measured 5.47 (as quoted by Baumann and Nemanich, Journal of Applied Physics 83, 2072, 1998). So these values are this method's, and aren't known to be a real contact's.", "properties": {}}, "notes": ["with one cell, the barrier is that of the arrangement found, and another search could give a different one", "the interface energy includes the added atoms' binding, against their own gas or crystal, so it can be negative", "every interface is clean and at 0 K; the search lets the outer 3 to 4 Å of each crystal mix, which for a reactive metal can take up most or all of the contact, as that may be only 11 Å thick", "the search is short and can miss the lowest arrangement, and the barriers have no image lowering or band bending", "the k-mesh is shifted to leave out the zone's centre, so states at a band's very edge aren't sampled; a negative barrier means that the Fermi level lies in the band, and its size is rough", "VASP supplied the band edges' small steps from the k-mesh to the true extrema, and the spin–orbit shift", "each face has one terminating atom for each of its outer atoms, and the search favoured arrangements that keep that layer on it under the contact"], "electron_barrier_eV": 2.83, "hole_barrier_eV": 2.47, "hse06_band_gap_eV": 5.3, "interface_energy_J_per_m2": -3.19, "interface_energy_with_no_reservoir_J_per_m2": -2.75, "values_are": "means over the cells", "cells_without_a_result": 0, "barrier_standard_error_eV": 0.52, "barrier_standard_error_is": "from the 0.52 eV by which such a contact's cells usually scatter", "chemical_potentials_against_the_elements_eV": {"C": 0.0, "Zr": -1.06, "Al": -0.35}, "cells": [{"contact_face": "(001)", "contact_strains_percent": [-0.5, -0.5], "area_angstrom2": 31.7, "formula": "C105Al25O10Zr10", "electron_barrier_eV": 2.83, "hole_barrier_eV": 2.47, "interface_energy_J_per_m2": -3.19, "k_mesh": [6, 6, 1], "largest_force_eV_per_angstrom": 0.269, "relaxation_settled": true, "thickest_mixed_layer_angstrom": 0.0, "contact_atoms": 35, "contact_atoms_over_3.6_angstrom_from_the_semiconductors": 28, "structure_from_the_learned_potential": {"lattice_angstrom": [[2.518, 5.035, 0.0], [-5.035, 2.518, 0.0], [-2.735, -0.416, 40.344]], "species": ["Al", "Al", "Al", "Al", "Al", "Al", "Zr", "Zr", "O", "O", "O", "O", "O", "C", "C", "C", "C", "C", "C", "C", "C", "C", "C", "C", "C", "C", "C", "C", "C", "C", "C", "C", "C", "C", "C", "C", "C", "C", "C", "C", "C", "C", "C", "C", "C", "C", "C", "C", "C", "C", "C", "C", "C", "C", "C", "C", "C", "C", "C", "C", "C", "C", "C", "C", "C", "C", "C", "C", "C", "C", "C", "C", "C", "C", "C", "C", "C", "C", "C", "C", "C", "C", "C", "C", "C", "C", "C", "C", "C", "C", "C", "C", "C", "C", "C", "C", "C", "C", "C", "C", "C", "C", "C", "C", "C", "C", "C", "C", "C", "C", "C", "C", "C", "C", "C", "C", "C", "C", "O", "O", "O", "O", "O", "Zr", "Al", "Zr", "Al", "Al", "Al", "Al", "Zr", "Zr", "Al", "Al", "Al", "Al", "Al", "Al", "Al", "Al", "Zr", "Zr", "Al", "Al", "Al", "Al", "Zr", "Zr", "Al", "Al"], "cartesian_positions_angstrom": [[-3.233, 4.77, -13.734], [-0.674, 3.452, -13.744], [-1.988, 0.936, -13.746], [-4.488, 2.214, -13.726], [0.011, 1.738, -11.706], [-1.581, 4.811, -11.656], [1.248, 4.306, -11.558], [-2.885, 2.188, -11.11], [-4.057, 3.725, -10.216], [-1.322, 1.163, -10.145], [-1.859, 3.764, -10.046], [0.224, 3.776, -9.599], [-2.638, 6.272, -9.624], [-1.327, 6.326, -8.974], [-1.107, 3.779, -8.949], [-4.287, 3.77, -8.852], [-0.878, 1.243, -8.806], [1.294, 3.76, -8.73], [-1.231, 5.058, -8.082], [-3.856, 2.512, -8.046], [-1.224, 2.527, -8.034], [1.219, 2.486, -7.964], [1.302, 5.044, -7.94], [-2.537, 2.527, -7.188], [-2.507, 4.997, -7.148], [0.001, 5.065, -7.134], [-0.016, 2.544, -7.068], [-2.516, 7.526, -7.049], [-2.513, 3.765, -6.257], [-2.52, 1.271, -6.254], [-2.517, 6.272, -6.213], [-0.006, 3.796, -6.216], [-0.004, 1.262, -6.196], [-1.266, 3.785, -5.344], [-1.255, 6.293, -5.344], [-3.773, 3.774, -5.341], [-1.266, 1.267, -5.33], [1.254, 3.769, -5.33], [-3.775, 2.518, -4.449], [-1.259, 5.039, -4.45], [1.259, 5.034, -4.451], [-1.261, 2.528, -4.451], [-3.774, 5.029, -4.447], [0.0, 5.036, -3.561], [-2.518, 2.518, -3.561], [-2.518, 5.036, -3.561], [0.0, 0.0, -3.561], [0.0, 2.518, -3.561], [0.0, 6.294, -2.67], [-2.518, 3.777, -2.67], [-2.518, 6.294, -2.67], [0.0, 1.259, -2.67], [0.0, 3.777, -2.67], [1.259, 3.777, -1.78], [-1.259, 1.259, -1.78], [-1.259, 3.777, -1.78], [-1.259, 6.294, -1.78], [-3.777, 3.777, -1.78], [1.259, 5.036, -0.89], [-1.259, 2.518, -0.89], [-1.259, 5.036, -0.89], [-3.777, 2.518, -0.89], [1.259, 2.518, -0.89], [-2.518, 5.036, 0.0], [0.0, 0.0, 0.0], [0.0, 2.518, 0.0], [0.0, 5.036, 0.0], [-2.518, 2.518, 0.0], [-2.518, 6.294, 0.89], [0.0, 1.259, 0.89], [0.0, 3.777, 0.89], [-2.518, 1.259, 0.89], [-2.518, 3.777, 0.89], [-1.259, 3.777, 1.78], [-1.259, 6.294, 1.78], [-3.777, 3.777, 1.78], [1.259, 3.777, 1.78], [-1.259, 1.259, 1.78], [-1.259, 5.036, 2.67], [-3.777, 2.518, 2.67], [1.259, 2.518, 2.67], [1.259, 5.036, 2.67], [-1.259, 2.518, 2.67], [0.0, 2.518, 3.561], [0.0, 5.036, 3.561], [-2.518, 2.518, 3.561], [-2.518, 5.036, 3.561], [0.0, 0.0, 3.561], [-0.004, 6.295, 4.445], [-2.518, 6.295, 4.448], [-2.51, 3.776, 4.453], [0.004, 1.26, 4.452], [-0.003, 3.775, 4.453], [-1.263, 6.296, 5.333], [-1.258, 1.255, 5.33], [-1.258, 3.776, 5.349], [-3.764, 3.781, 5.345], [1.252, 3.768, 5.342], [1.245, 5.034, 6.204], [-3.762, 2.516, 6.211], [-1.283, 5.042, 6.232], [-1.233, 2.508, 6.234], [-3.777, 5.035, 6.271], [-2.514, 7.55, 7.049], [-0.056, 5.063, 7.09], [-2.464, 2.5, 7.097], [0.013, 2.505, 7.18], [-2.529, 5.052, 7.183], [0.005, 1.174, 8.018], [-0.006, 6.299, 8.025], [-0.003, 3.838, 8.025], [-2.525, 6.378, 8.028], [-2.522, 3.724, 8.043], [-1.271, 0.812, 8.819], [-1.254, 3.785, 8.823], [1.242, 4.192, 8.833], [-3.774, 3.356, 8.846], [-1.257, 6.728, 8.886], [-1.214, 3.826, 10.062], [-1.216, 1.196, 10.134], [1.256, 3.762, 10.148], [-3.771, 3.741, 10.216], [-1.247, 6.389, 10.241], [-2.278, 2.503, 11.279], [0.915, 2.583, 11.508], [2.31, 4.991, 11.558], [0.272, 4.435, 13.535], [-2.219, 5.519, 13.559], [-0.91, 1.818, 13.662], [-3.481, 2.995, 13.723], [2.199, 4.942, 15.738], [-1.551, 3.709, 15.695], [-0.305, 6.222, 15.877], [0.954, 2.432, 15.788], [-3.465, 3.074, 17.974], [0.319, 4.314, 17.976], [-2.202, 5.577, 17.976], [-0.942, 1.806, 17.976], [2.204, 4.95, 20.117], [-1.573, 3.691, 20.123], [-0.312, 6.209, 20.257], [0.946, 2.432, 20.251], [0.317, 4.32, 22.298], [-3.459, 3.061, 22.294], [-0.941, 1.802, 22.295], [-2.198, 5.58, 22.298], [-0.297, 6.224, 24.357], [0.944, 2.424, 24.332], [2.206, 4.94, 24.477], [-1.562, 3.704, 24.447]]}, "structure_relaxed_in_r2scan": {"lattice_angstrom": [[2.518, 5.035, 0.0], [-5.035, 2.518, 0.0], [-2.769, -0.297, 40.092]], "species": ["Al", "Al", "Al", "Al", "Al", "Al", "Zr", "Zr", "O", "O", "O", "O", "O", "C", "C", "C", "C", "C", "C", "C", "C", "C", "C", "C", "C", "C", "C", "C", "C", "C", "C", "C", "C", "C", "C", "C", "C", "C", "C", "C", "C", "C", "C", "C", "C", "C", "C", "C", "C", "C", "C", "C", "C", "C", "C", "C", "C", "C", "C", "C", "C", "C", "C", "C", "C", "C", "C", "C", "C", "C", "C", "C", "C", "C", "C", "C", "C", "C", "C", "C", "C", "C", "C", "C", "C", "C", "C", "C", "C", "C", "C", "C", "C", "C", "C", "C", "C", "C", "C", "C", "C", "C", "C", "C", "C", "C", "C", "C", "C", "C", "C", "C", "C", "C", "C", "C", "C", "C", "O", "O", "O", "O", "O", "Zr", "Al", "Zr", "Al", "Al", "Al", "Al", "Zr", "Zr", "Al", "Al", "Al", "Al", "Al", "Al", "Al", "Al", "Zr", "Zr", "Al", "Al", "Al", "Al", "Zr", "Zr", "Al", "Al"], "cartesian_positions_angstrom": [[-3.275, 4.5, -13.731], [-0.726, 3.206, -13.735], [-2.001, 0.745, -13.701], [-4.482, 1.991, -13.689], [-0.037, 1.463, -11.76], [-1.557, 4.758, -11.781], [1.221, 4.082, -11.506], [-2.835, 2.16, -11.176], [-4.038, 3.781, -10.232], [-1.302, 1.102, -10.158], [-1.826, 3.77, -10.069], [0.212, 3.79, -9.583], [-2.652, 6.264, -9.611], [-1.319, 6.328, -8.981], [-1.112, 3.774, -8.959], [-4.28, 3.775, -8.876], [-0.873, 1.224, -8.829], [1.294, 3.771, -8.732], [-1.238, 5.056, -8.089], [-3.844, 2.513, -8.062], [-1.216, 2.511, -8.044], [1.22, 2.491, -7.979], [1.309, 5.042, -7.935], [-2.529, 2.527, -7.198], [-2.51, 5.0, -7.15], [-0.0, 5.065, -7.137], [-0.003, 2.54, -7.074], [-2.504, 7.526, -7.056], [-2.507, 3.767, -6.262], [-2.52, 1.273, -6.258], [-2.512, 6.272, -6.214], [-0.005, 3.793, -6.221], [0.0, 1.259, -6.206], [-1.262, 3.779, -5.345], [-1.251, 6.29, -5.342], [-3.769, 3.776, -5.347], [-1.261, 1.264, -5.339], [1.256, 3.772, -5.332], [-3.774, 2.52, -4.454], [-1.258, 5.034, -4.451], [1.257, 5.036, -4.449], [-1.261, 2.522, -4.451], [-3.774, 5.03, -4.449], [0.0, 5.036, -3.561], [-2.518, 2.518, -3.561], [-2.518, 5.036, -3.561], [0.0, 0.0, -3.561], [0.0, 2.518, -3.561], [0.0, 6.294, -2.67], [-2.518, 3.777, -2.67], [-2.518, 6.294, -2.67], [0.0, 1.259, -2.67], [0.0, 3.777, -2.67], [1.259, 3.777, -1.78], [-1.259, 1.259, -1.78], [-1.259, 3.777, -1.78], [-1.259, 6.294, -1.78], [-3.777, 3.777, -1.78], [1.259, 5.036, -0.89], [-1.259, 2.518, -0.89], [-1.259, 5.036, -0.89], [-3.777, 2.518, -0.89], [1.259, 2.518, -0.89], [-2.518, 5.036, 0.0], [0.0, 0.0, 0.0], [0.0, 2.518, 0.0], [0.0, 5.036, 0.0], [-2.518, 2.518, 0.0], [-2.518, 6.294, 0.89], [0.0, 1.259, 0.89], [0.0, 3.777, 0.89], [-2.518, 1.259, 0.89], [-2.518, 3.777, 0.89], [-1.259, 3.777, 1.78], [-1.259, 6.294, 1.78], [-3.777, 3.777, 1.78], [1.259, 3.777, 1.78], [-1.259, 1.259, 1.78], [-1.259, 5.036, 2.67], [-3.777, 2.518, 2.67], [1.259, 2.518, 2.67], [1.259, 5.036, 2.67], [-1.259, 2.518, 2.67], [0.0, 2.518, 3.561], [0.0, 5.036, 3.561], [-2.518, 2.518, 3.561], [-2.518, 5.036, 3.561], [0.0, 0.0, 3.561], [-0.002, 6.294, 4.446], [-2.518, 6.293, 4.451], [-2.517, 3.778, 4.454], [0.002, 1.262, 4.451], [-0.001, 3.776, 4.454], [-1.262, 6.296, 5.336], [-1.257, 1.261, 5.334], [-1.26, 3.775, 5.345], [-3.769, 3.787, 5.346], [1.253, 3.775, 5.346], [1.243, 5.042, 6.21], [-3.756, 2.519, 6.208], [-1.286, 5.039, 6.234], [-1.239, 2.514, 6.236], [-3.773, 5.04, 6.27], [-2.508, 7.555, 7.047], [-0.057, 5.054, 7.094], [-2.469, 2.499, 7.105], [0.013, 2.51, 7.169], [-2.529, 5.054, 7.187], [0.007, 1.185, 8.013], [-0.002, 6.293, 8.025], [-0.009, 3.825, 8.026], [-2.522, 6.379, 8.027], [-2.513, 3.73, 8.049], [-1.264, 0.818, 8.826], [-1.25, 3.799, 8.848], [1.244, 4.19, 8.832], [-3.778, 3.368, 8.85], [-1.249, 6.725, 8.885], [-1.194, 3.899, 10.109], [-1.219, 1.195, 10.132], [1.268, 3.749, 10.131], [-3.787, 3.747, 10.214], [-1.215, 6.418, 10.223], [-2.229, 2.565, 11.289], [0.886, 2.58, 11.48], [2.32, 4.937, 11.586], [0.212, 4.34, 13.496], [-2.275, 5.368, 13.497], [-0.925, 1.719, 13.64], [-3.498, 2.866, 13.722], [2.146, 4.812, 15.645], [-1.591, 3.586, 15.646], [-0.348, 6.095, 15.872], [0.911, 2.304, 15.725], [-3.51, 2.956, 17.876], [0.281, 4.186, 17.868], [-2.259, 5.455, 17.874], [-0.968, 1.688, 17.875], [2.157, 4.828, 19.996], [-1.614, 3.571, 20.003], [-0.36, 6.092, 20.099], [0.904, 2.304, 20.102], [0.262, 4.197, 22.145], [-3.492, 2.948, 22.149], [-0.989, 1.693, 22.145], [-2.243, 5.45, 22.148], [-0.353, 6.1, 24.21], [0.892, 2.303, 24.205], [2.153, 4.819, 24.247], [-1.611, 3.588, 24.248]]}}], "notes_on_the_results": {"notes": ["the search could add or remove atoms at the chemical potentials given, as if from a reservoir, and the interface energy includes what that gained; had the two crystals been their only source, with pure elements left over, the same cells would give −2.75 J/m², or less if those elements reacted in turn"]}, "run_times": ["structure search with the learned potential PET-MAD (150 atoms): 1,690 s on 16 vCPUs (AMD EPYC).", "r²SCAN relaxation in our DFT code (150 atoms): 229 s on 16 vCPUs (AMD EPYC).", "r²SCAN single point in our DFT code (150 atoms): 391 s on 16 vCPUs (AMD EPYC)."]}